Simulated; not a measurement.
{"material": "amorphous Si₇₇Zr₁₈B₅ oxynitride with 26% N", "nominal_atomic_percent": {"B": 1.82, "N": 16.54, "O": 47.07, "Si": 28.02, "Zr": 6.55}, "how_its_cells_were_made": "The learned potential PET-MAD-S 1.6 cooled 6 melts of about 98 atoms (starting temperature 4000 to 4400 K) at 110 to 120 K/ps, with its pressure corrected to DFT's, to 45% of their starting temperature, and then to 300 K in a few ps. VASP, in r²SCAN+rVV10 without spin, then relaxed each glass's atoms and volume at 0 K. Springs kept the hot anions from pairing. So fast a quench leaves more disorder than a real glass has, and the composition may really crystallise or unmix.", "cell": "Number 3 of 6. One cell's values scatter about the glass's.", "atoms_in_the_cell": {"B": 2, "N": 16, "O": 47, "Si": 27, "Zr": 7}, "structure": {"method": "A learned potential's quench, last relaxed in r²SCAN+rVV10 by our DFT code.", "cubic_cell_side_angstrom": 10.67, "positions_angstrom": {"B": [[8.0, 4.34, 3.91], [9.75, 4.18, 8.33]], "N": [[3.84, 9.46, 5.87], [1.43, 0.16, 4.58], [1.14, 9.85, 1.3], [5.73, 0.0, 9.05], [6.48, 2.43, 6.71], [8.32, 3.87, 8.22], [2.86, 2.91, 8.48], [6.55, 5.47, 6.52], [1.61, 8.62, 6.37], [5.97, 2.18, 3.55], [10.04, 9.51, 3.36], [1.92, 5.58, 8.36], [2.22, 8.38, 3.62], [4.42, 4.14, 2.1], [6.64, 4.98, 3.66], [2.99, 8.05, 8.67]], "O": [[10.01, 7.38, 5.42], [6.91, 4.98, 10.6], [9.24, 1.1, 4.75], [6.8, 10.33, 6.52], [6.26, 10.41, 3.97], [5.89, 3.17, 9.16], [3.87, 0.34, 3.32], [6.3, 7.35, 0.39], [0.11, 9.64, 9.18], [0.15, 3.62, 7.68], [10.33, 1.76, 1.15], [7.48, 6.64, 8.79], [8.24, 0.56, 1.85], [0.04, 7.4, 2.22], [4.37, 7.26, 2.33], [9.99, 9.77, 6.16], [10.04, 5.21, 9.21], [9.17, 5.43, 3.72], [1.94, 1.6, 2.18], [5.67, 0.43, 1.33], [3.95, 1.9, 6.22], [8.14, 9.29, 8.67], [4.55, 6.87, 4.79], [1.65, 1.07, 10.3], [8.85, 6.64, 0.53], [2.4, 5.73, 3.27], [2.32, 4.08, 6.18], [8.02, 2.83, 0.21], [8.54, 3.44, 2.88], [4.13, 1.61, 10.27], [3.8, 9.72, 0.22], [8.91, 0.74, 9.88], [7.78, 8.59, 2.63], [2.8, 10.5, 8.22], [10.44, 7.42, 7.91], [2.84, 2.64, 4.07], [8.12, 3.69, 5.25], [9.14, 9.23, 0.52], [10.59, 4.95, 1.46], [0.57, 3.55, 3.44], [6.98, 7.37, 4.82], [4.62, 4.19, 4.86], [0.7, 7.0, 10.39], [3.46, 6.08, 10.53], [4.79, 6.06, 8.34], [2.17, 3.5, 0.39], [6.05, 8.21, 7.41]], "Si": [[3.31, 6.43, 8.95], [0.85, 8.84, 2.6], [10.39, 6.47, 0.91], [0.99, 0.83, 1.11], [5.41, 3.76, 3.39], [8.81, 1.51, 0.63], [7.47, 6.52, 10.4], [2.94, 9.12, 7.36], [5.43, 0.72, 2.9], [3.47, 3.22, 5.48], [6.21, 6.57, 7.79], [9.97, 4.22, 2.83], [8.75, 9.7, 2.03], [6.7, 9.71, 8.08], [2.33, 9.35, 5.02], [0.49, 6.35, 8.87], [1.8, 3.98, 7.73], [7.34, 3.89, 6.74], [3.32, 7.01, 3.52], [4.9, 0.15, 10.57], [10.66, 8.31, 6.57], [6.01, 5.96, 4.93], [2.68, 2.37, 10.04], [2.48, 1.11, 3.63], [9.3, 9.85, 9.68], [10.32, 10.59, 4.76], [7.31, 3.64, 9.67]], "Zr": [[4.98, 5.89, 1.05], [2.06, 9.51, 9.92], [5.72, 9.0, 5.31], [8.88, 7.44, 3.87], [7.26, 1.47, 5.13], [4.83, 1.84, 8.05], [2.29, 3.95, 2.32]]}}, "density": {"method": "The volume that VASP's r²SCAN+rVV10 gave after the learned potential's quench.", "known_error": "It was 4% from the measured density (root mean square) in 45 oxide glasses and dense films.", "g_per_cm3": 3.27}, "thermal_conductivity": {"method": "Calculated by the harmonic theory of Allen and Feldman, in r²SCAN+rVV10 without spin, by our plane-wave PAW DFT code. That relaxed the cell's atoms again at its volume, to 0.003 eV/Å, and found its force constants by perturbation theory, at 500 eV and Γ. They were interpolated to 4×4×4 wavevectors, with the long-ranged forces of the Born charges. A mode's diffusivity sums its couplings to the others by the heat flux, and we gave that sum's delta function a Gaussian's standard deviation of 1.6 meV, which is four spacings of the lower half of the modes. The modes have Bose–Einstein statistics, and the structure is frozen at every temperature. Anharmonicity, the long free paths of sound waves, any electrons' heat and a film's interfaces are left out.", "known_error": "It usually reads low, and it failed its check on films. For about 55 bulk oxide glasses at room temperature, it gave a median 0.8 of the measured value, and 0.65 to 1.1 for eight in ten. About a quarter of those were measured as diffusivities, which we multiplied by our own heat capacities. For 19 oxide and nitride films the median was 0.8 too, but that range was 0.5 to 1.6, and it predicted the changes between one laboratory's films no better than assuming none. In–Zn and In–Ga–Zn oxides read 0.45 to 0.75, and no oxide of Hf or Zr could be checked. Other temperatures are nearly unchecked, and the cold values can be much lower still, as Si₃N₄'s was at 100 K.", "cautions": ["Some of these results are doubtful; see the notes after them."], "at_300_k_w_per_m_k": 0.881, "along_x_y_and_z_at_300_k_w_per_m_k": [0.916, 0.786, 0.942], "by_temperature_w_per_m_k": {"100 K": 0.405, "150 K": 0.582, "200 K": 0.711, "250 K": 0.808, "300 K": 0.881, "400 K": 0.983, "500 K": 1.05, "600 K": 1.09}, "notes_on_the_results": {"cautions": ["In this cell, halving or doubling the Gaussian changes the value at 100 K by 11%."]}}, "dielectric_response": {"method": "Perturbation theory in r²SCAN+rVV10 by our DFT code, on a shifted 2×2×2 mesh, with the ions' part from the harmonic modes at Γ. One soft mode can dominate that part in a cell.", "known_error": "These weren't themselves checked against measurements. In 356 oxide cells both constants were a median 2% above those of a method in VASP, whose static constant erred by about 25% against measured oxides. That one was 1.6 to 1.8 times too high for five of nine films with much La or Zr, and only 0.4 to 0.6 of the four highest measured constants, those of Nb₂O₅, SrTa₂O₆, LaLuO₃ and a bismuth borate.", "electronic_dielectric_constant": 3.25, "static_dielectric_constant": 7.89, "mean_born_charges_e": {"B": 2.44, "N": -2.31, "O": -1.91, "Si": 3.36, "Zr": 4.48}}, "run_times": ["r²SCAN+rVV10 relaxation, perturbation theory with a field and Allen–Feldman sums in our DFT code (99 atoms): 379 s on 16 vCPUs (AMD EPYC)."]}